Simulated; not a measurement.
{"formula": "CoPtS4", "space_group": "P2/m", "property": "Bader charges", "method": {"name": "r²SCAN+rVV10, with Bader's analysis of the density", "program": "our DFT code", "known_error": "In our tests on over 100 crystals, our DFT code's and VASP's mean charges of an element differed by 0.01 e in the median, and by about 0.3 e at most, in perchlorates, where our DFT code's match a calculation with all the electrons."}, "notes": ["Sites are numbered by element in the order of the structure's list, and are given only where an element's atoms differ by 0.05 e or more.", "A Bader charge is not an oxidation state: in a salt it's usually smaller, and in an alloy it also counts how the atoms share the space.", "Our own script averages the atoms' charges, and gives any maximum of the density on a bond between two like atoms of a non-metal or metalloid to those atoms.", "Electrons between the atoms, as in an electride, count as an atom's unless the density has a maximum there.", "The values leave out spin–orbit coupling."], "values": {"mean_charges_e": {"Co": 0.78, "Pt": 0.5, "S": -0.32}, "charges_of_unlike_sites_e": {"S1": -0.29, "S2": -0.34}, "mean_basin_volumes_Å3": {"Co": 9.2, "Pt": 15.7, "S": 18.3}}, "structure": {"cell": {"a": 4.75, "b": 3.446, "c": 5.982, "beta": 90.49}, "sites": [["Co", "1a", 0, 0, 0], ["Pt", "1f", 0, 0.5, 0.5], ["S", "2m", 0.2534, 0, 0.319], ["S", "2n", 0.2416, 0.5, 0.8504]], "relaxed_in": "r²SCAN+rVV10", "starting_structure": "a calculated one from the Alexandria database"}, "ground_state": {"method": "r²SCAN+rVV10", "program": "our DFT code", "energy_above_hull_meV_per_atom": 69, "magnetic_order": "none"}, "run_times": {"this_property": ["Our DFT code, r²SCAN+rVV10 single point with Bader charges (6 atoms, 880 k-points): 10 s on 16 vCPUs (AMD EPYC)."]}}